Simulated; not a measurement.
{"formula": "Fe7Ge3", "space_group": "C2/m", "property": "Bader charges", "method": {"name": "r²SCAN, with Bader's analysis of the density", "program": "our DFT code", "known_error": "In our tests on over 100 crystals, our DFT code's and VASP's mean charges of an element differed by 0.01 e in the median, and by about 0.3 e at most, in perchlorates, where our DFT code's match a calculation with all the electrons."}, "notes": ["Sites are numbered by element in the order of the structure's list, and are given only where an element's atoms differ by 0.05 e or more.", "A Bader charge is not an oxidation state: in a salt it's usually smaller, and in an alloy it also counts how the atoms share the space.", "Our own script averages the atoms' charges, and gives any maximum of the density on a bond between two like atoms of a non-metal or metalloid to those atoms.", "Electrons between the atoms, as in an electride, count as an atom's unless the density has a maximum there.", "The remaining notes are on the crystal's structure and ground state.", "r²SCAN puts the magnetic metals Cr, Fe and Co too low in energy beside many of their compounds, so one that has been made can seem unstable, most of all where that element is among its competing phases.", "r²SCAN can give a metal moments that are too large, or that the real one lacks, and can choose the wrong order."], "caution": "The crystal's structure or ground state is in some doubt; see the notes after the results.", "structure": {"cell": {"a": 13.385, "b": 3.663, "c": 5.261, "beta": 103.15}, "sites": [["Fe", "2a", 0, 0, 0], ["Fe", "4i", 0.1992, 0, 0.6162], ["Fe", "4i", 0.4031, 0, 0.69], ["Fe", "4i", 0.3974, 0, 0.1846], ["Ge", "2c", 0, 0, 0.5], ["Ge", "4i", 0.1944, 0, 0.1306]], "relaxed_in": "r²SCAN", "starting_structure": "a calculated one from the Alexandria database"}, "values": {"mean_charges_e": {"Fe": 0.19, "Ge": -0.45}, "charges_of_unlike_sites_e": {"Fe1": 0.19, "Fe2": 0.22, "Fe3": 0.15, "Fe4": 0.21}, "mean_basin_volumes_Å3": {"Fe": 11.4, "Ge": 15.2}}, "ground_state": {"method": "r²SCAN", "program": "our DFT code", "energy_above_hull_meV_per_atom": 61, "magnetic_order": "ferromagnetic"}, "notes_on_the_results": {"notes": ["The remaining notes are on the crystal's structure and ground state.", "The crystal's relaxation moved far from the starting structure."]}, "run_times": {"this_property": ["Our DFT code, r²SCAN single point with Bader charges (10 atoms, 756 k-points, spin-polarised): 66 s on 16 vCPUs (AMD EPYC)."]}}